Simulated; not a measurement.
{"material": "amorphous Nb₀.₉Hf₀.₁O₂.₄₅ on 4H-SiC", "family": "amorphous insulators on GaN and silicon carbide", "design": {"channel": "4H-SiC", "host": "Nb", "guest": "Hf", "share": 0.1, "nitrogen": 0}, "what": "one periodic stack of amorphous Nb₀.₉Hf₀.₁O₂.₄₅ and 4H-SiC(0001), with two interfaces", "formula": "Hf3Nb24C120H24O78Si120", "method": "Quenched from the melt with the learned potential PET-MAD, and partly relaxed in r²SCAN with the channel's inner planes held. The barriers use this stack's line-up, HSE06 edges for the channel, and dielectric-dependent PBE0 edges for the vibrating glass. The channel is two mirrored halves, whose backs are capped with hydrogen and face each other across a gap.", "check_against_measurements": {"summary": "Barriers for holes were compared with 18 photoemission values from three groups, mostly of simple oxides on GaN. A change of insulator within one group's values was 0.63 eV off, against 1.03 eV for predicting no change, but among the metal oxides alone it was hardly better than predicting no change. Barriers for electrons failed the same check (1.6 eV off, no better than no change), and oxynitrides, the interface's own dipole and the other properties are unchecked.", "properties": {"barrier for holes": {"bar": "missed, with an error in a change of 0.63 eV, where 0.5 was allowed and predicting no change gives 1.03", "least_change_taken_as_resolved": "0.65 eV"}}, "failed": {"barrier for electrons": "an error in a change of 1.63 eV, against a bar of 0.50 and 1.60 for predicting no change"}}, "known_limit": "Against 12 measured cases on GaN and SiC, ten of this method's conduction edges were within about 0.8 eV, as often high as low. MgO's was about 3 eV too low, and that of an oxide of Al and Ti 1.5 eV too high. So a change in the barrier for electrons between insulators was no better than predicting none.", "caveats": ["By our own rule, a cell is partly crystallised if its cations' strongest Bragg peak is over half a perfect crystal's. Glassy ones have 0.15 to 0.4 of it, and some lie between.", "The hybrid's gaps of these glasses can miss those of real films by about 2 eV either way. Silica's is 9.9 eV against a measured 8.9 (Afanas'ev and Stesmans, 2000), and MgO's barriers on GaN are 2.3 eV for holes and 0.1 for electrons, against a measured 1.2 and 2.8 (Supardan and colleagues, 2019)."], "quench_ps": 13.8, "partly_crystallised": false, "strongest_bragg_peak_of_the_cations": 0.425, "barriers_ev": {"electrons": -0.149, "holes": 2.364}, "r2scan_gap_at_one_k_point_ev": 1.443, "largest_force_left_ev_angstrom": 0.47, "structure_from_learned_potential": {"lattice_angstrom": [[9.228, 5.328, 0.0], [-9.228, 5.328, 0.0], [0.0, 0.0, 49.824]], "sites_fractional": [["Si", 0.0032, 0.5018, 0.5501], ["Si", 0.1701, 0.8365, 0.55], ["Si", 0.0023, 0.0034, 0.5499], ["Si", 0.1665, 0.3353, 0.5493], ["Si", 0.3328, 0.6706, 0.5503], ["Si", 0.3325, 0.168, 0.5506], ["Si", 0.503, 0.5063, 0.5499], ["Si", 0.6684, 0.8359, 0.549], ["Si", 0.5019, 0.0021, 0.5499], ["Si", 0.668, 0.3365, 0.5521], ["Si", 0.8371, 0.6729, 0.549], ["Si", 0.8365, 0.1688, 0.5496], ["C", 0.1671, 0.669, 0.5374], ["C", 0.3362, 0.0028, 0.5373], ["C", 0.1682, 0.1699, 0.537], ["C", 0.3347, 0.5039, 0.5382], ["C", 0.5009, 0.8354, 0.5374], ["C", 0.5015, 0.3366, 0.5388], ["C", 0.6689, 0.6696, 0.5364], ["C", 0.8348, 0.0024, 0.5374], ["C", 0.6685, 0.1698, 0.5386], ["C", 0.8348, 0.5022, 0.5386], ["C", 0.0041, 0.837, 0.5372], ["C", 0.0004, 0.3352, 0.5365], ["Si", 0.1666, 0.667, 0.4995], ["Si", 0.3337, 0.0004, 0.4996], ["Si", 0.1669, 0.1671, 0.4995], ["Si", 0.3336, 0.5008, 0.4998], ["Si", 0.4998, 0.8335, 0.4995], ["Si", 0.5004, 0.3338, 0.5001], ["Si", 0.6669, 0.667, 0.4991], ["Si", 0.8337, 0.0005, 0.4994], ["Si", 0.6668, 0.1674, 0.4999], ["Si", 0.8333, 0.5, 0.5], ["Si", 0.0009, 0.834, 0.4994], ["Si", 0.9999, 0.3335, 0.4992], ["C", 0.1667, 0.5, 0.487], ["C", 0.3333, 0.8333, 0.487], ["C", 0.1667, 1.0, 0.487], ["C", 0.3333, 0.3333, 0.487], ["C", 0.5, 0.6667, 0.487], ["C", 0.5, 0.1667, 0.487], ["C", 0.6667, 0.5, 0.487], ["C", 0.8333, 0.8333, 0.487], ["C", 0.6667, 1.0, 0.487], ["C", 0.8333, 0.3333, 0.487], ["C", 0.0, 0.6667, 0.487], ["C", 0.0, 0.1667, 0.487], ["Si", 0.1667, 0.5, 0.449], ["Si", 0.3333, 0.8333, 0.449], ["Si", 0.1667, 1.0, 0.449], ["Si", 0.3333, 0.3333, 0.449], ["Si", 0.5, 0.6667, 0.449], ["Si", 0.5, 0.1667, 0.449], ["Si", 0.6667, 0.5, 0.449], ["Si", 0.8333, 0.8333, 0.449], ["Si", 0.6667, 1.0, 0.449], ["Si", 0.8333, 0.3333, 0.449], ["Si", 0.0, 0.6667, 0.449], ["Si", 0.0, 0.1667, 0.449], ["C", 0.1667, 0.6667, 0.4363], ["C", 0.3333, 0.0, 0.4363], ["C", 0.1667, 0.1667, 0.4363], ["C", 0.3333, 0.5, 0.4363], ["C", 0.5, 0.8333, 0.4363], ["C", 0.5, 0.3333, 0.4363], ["C", 0.6667, 0.6667, 0.4363], ["C", 0.8333, 0.0, 0.4363], ["C", 0.6667, 0.1667, 0.4363], ["C", 0.8333, 0.5, 0.4363], ["C", 0.0, 0.8333, 0.4363], ["C", 0.0, 0.3333, 0.4363], ["Si", 0.1667, 0.6667, 0.3984], ["Si", 0.3333, 0.0, 0.3984], ["Si", 0.1667, 0.1667, 0.3984], ["Si", 0.3333, 0.5, 0.3984], ["Si", 0.5, 0.8333, 0.3984], ["Si", 0.5, 0.3333, 0.3984], ["Si", 0.6667, 0.6667, 0.3984], ["Si", 0.8333, 0.0, 0.3984], ["Si", 0.6667, 0.1667, 0.3984], ["Si", 0.8333, 0.5, 0.3984], ["Si", 0.0, 0.8333, 0.3984], ["Si", 0.0, 0.3333, 0.3984], ["C", 1.0, 0.5, 0.3859], ["C", 0.1667, 0.8333, 0.3859], ["C", 0.0, 0.0, 0.3859], ["C", 0.1667, 0.3333, 0.3859], ["C", 0.3333, 0.6667, 0.3859], ["C", 0.3333, 0.1667, 0.3859], ["C", 0.5, 0.5, 0.3859], ["C", 0.6667, 0.8333, 0.3859], ["C", 0.5, 1.0, 0.3859], ["C", 0.6667, 0.3333, 0.3859], ["C", 0.8333, 0.6667, 0.3859], ["C", 0.8333, 0.1667, 0.3859], ["Si", 1.0, 0.5, 0.3479], ["Si", 0.1667, 0.8333, 0.3479], ["Si", 0.0, 0.0, 0.3479], ["Si", 0.1667, 0.3333, 0.3479], ["Si", 0.3333, 0.6667, 0.3479], ["Si", 0.3333, 0.1667, 0.3479], ["Si", 0.5, 0.5, 0.3479], ["Si", 0.6667, 0.8333, 0.3479], ["Si", 0.5, 1.0, 0.3479], ["Si", 0.6667, 0.3333, 0.3479], ["Si", 0.8333, 0.6667, 0.3479], ["Si", 0.8333, 0.1667, 0.3479], ["C", 0.1667, 0.6667, 0.3352], ["C", 0.3333, 0.0, 0.3352], ["C", 0.1667, 0.1667, 0.3352], ["C", 0.3333, 0.5, 0.3352], ["C", 0.5, 0.8333, 0.3352], ["C", 0.5, 0.3333, 0.3352], ["C", 0.6667, 0.6667, 0.3352], ["C", 0.8333, 0.0, 0.3352], ["C", 0.6667, 0.1667, 0.3352], ["C", 0.8333, 0.5, 0.3352], ["C", 0.0, 0.8333, 0.3352], ["C", 0.0, 0.3333, 0.3352], ["H", 0.1667, 0.6667, 0.3137], ["H", 0.3333, 0.0, 0.3137], ["H", 0.1667, 0.1667, 0.3137], ["H", 0.3333, 0.5, 0.3137], ["H", 0.5, 0.8333, 0.3137], ["H", 0.5, 0.3333, 0.3137], ["H", 0.6667, 0.6667, 0.3137], ["H", 0.8333, 0.0, 0.3137], ["H", 0.6667, 0.1667, 0.3137], ["H", 0.8333, 0.5, 0.3137], ["H", 0.0, 0.8333, 0.3137], ["H", 0.0, 0.3333, 0.3137], ["Si", 0.999, 0.5059, 0.9985], ["Si", 0.168, 0.8357, 0.9997], ["Si", 0.9994, 0.0006, 0.001], ["Si", 0.1658, 0.3354, 0.9999], ["Si", 0.3343, 0.6718, 0.9994], ["Si", 0.3343, 0.1729, 0.9996], ["Si", 0.4999, 0.503, 0.9997], ["Si", 0.6652, 0.8339, 0.0003], ["Si", 0.5005, 0.0036, 0.9995], ["Si", 0.6659, 0.3339, 0.9994], ["Si", 0.8337, 0.6676, 1.0], ["Si", 0.8368, 0.1707, 0.0001], ["C", 0.1668, 0.6689, 0.0124], ["C", 0.3337, 0.0042, 0.0121], ["C", 0.166, 0.1686, 0.0128], ["C", 0.3327, 0.5026, 0.012], ["C", 0.5001, 0.8369, 0.0127], ["C", 0.5009, 0.337, 0.0125], ["C", 0.6668, 0.6678, 0.0125], ["C", 0.833, 0.0014, 0.0126], ["C", 0.6683, 0.1681, 0.0121], ["C", 0.832, 0.5006, 0.0124], ["C", 0.0008, 0.835, 0.0124], ["C", 0.0011, 0.3389, 0.012], ["Si", 0.1666, 0.6668, 0.0502], ["Si", 0.3333, 0.0007, 0.0502], ["Si", 0.1668, 0.167, 0.0506], ["Si", 0.3331, 0.5005, 0.0502], ["Si", 0.4998, 0.8341, 0.0504], ["Si", 0.5003, 0.3342, 0.0503], ["Si", 0.6665, 0.6664, 0.0504], ["Si", 0.833, 0.0002, 0.0506], ["Si", 0.6669, 0.1668, 0.0502], ["Si", 0.833, 0.4998, 0.0502], ["Si", 0.0003, 0.8335, 0.0505], ["Si", 0.0003, 0.3349, 0.0502], ["C", 0.1667, 0.5, 0.0631], ["C", 0.3333, 0.8333, 0.0631], ["C", 0.1667, 1.0, 0.0631], ["C", 0.3333, 0.3333, 0.0631], ["C", 0.5, 0.6667, 0.0631], ["C", 0.5, 0.1667, 0.0631], ["C", 0.6667, 0.5, 0.0631], ["C", 0.8333, 0.8333, 0.0631], ["C", 0.6667, 1.0, 0.0631], ["C", 0.8333, 0.3333, 0.0631], ["C", 0.0, 0.6667, 0.0631], ["C", 0.0, 0.1667, 0.0631], ["Si", 0.1667, 0.5, 0.1011], ["Si", 0.3333, 0.8333, 0.1011], ["Si", 0.1667, 1.0, 0.1011], ["Si", 0.3333, 0.3333, 0.1011], ["Si", 0.5, 0.6667, 0.1011], ["Si", 0.5, 0.1667, 0.1011], ["Si", 0.6667, 0.5, 0.1011], ["Si", 0.8333, 0.8333, 0.1011], ["Si", 0.6667, 1.0, 0.1011], ["Si", 0.8333, 0.3333, 0.1011], ["Si", 0.0, 0.6667, 0.1011], ["Si", 0.0, 0.1667, 0.1011], ["C", 0.1667, 0.6667, 0.1137], ["C", 0.3333, 0.0, 0.1137], ["C", 0.1667, 0.1667, 0.1137], ["C", 0.3333, 0.5, 0.1137], ["C", 0.5, 0.8333, 0.1137], ["C", 0.5, 0.3333, 0.1137], ["C", 0.6667, 0.6667, 0.1137], ["C", 0.8333, 0.0, 0.1137], ["C", 0.6667, 0.1667, 0.1137], ["C", 0.8333, 0.5, 0.1137], ["C", 0.0, 0.8333, 0.1137], ["C", 0.0, 0.3333, 0.1137], ["Si", 0.1667, 0.6667, 0.1516], ["Si", 0.3333, 0.0, 0.1516], ["Si", 0.1667, 0.1667, 0.1516], ["Si", 0.3333, 0.5, 0.1516], ["Si", 0.5, 0.8333, 0.1516], ["Si", 0.5, 0.3333, 0.1516], ["Si", 0.6667, 0.6667, 0.1516], ["Si", 0.8333, 0.0, 0.1516], ["Si", 0.6667, 0.1667, 0.1516], ["Si", 0.8333, 0.5, 0.1516], ["Si", 0.0, 0.8333, 0.1516], ["Si", 0.0, 0.3333, 0.1516], ["C", 1.0, 0.5, 0.1641], ["C", 0.1667, 0.8333, 0.1641], ["C", 0.0, 0.0, 0.1641], ["C", 0.1667, 0.3333, 0.1641], ["C", 0.3333, 0.6667, 0.1641], ["C", 0.3333, 0.1667, 0.1641], ["C", 0.5, 0.5, 0.1641], ["C", 0.6667, 0.8333, 0.1641], ["C", 0.5, 1.0, 0.1641], ["C", 0.6667, 0.3333, 0.1641], ["C", 0.8333, 0.6667, 0.1641], ["C", 0.8333, 0.1667, 0.1641], ["Si", 1.0, 0.5, 0.2021], ["Si", 0.1667, 0.8333, 0.2021], ["Si", 0.0, 0.0, 0.2021], ["Si", 0.1667, 0.3333, 0.2021], ["Si", 0.3333, 0.6667, 0.2021], ["Si", 0.3333, 0.1667, 0.2021], ["Si", 0.5, 0.5, 0.2021], ["Si", 0.6667, 0.8333, 0.2021], ["Si", 0.5, 1.0, 0.2021], ["Si", 0.6667, 0.3333, 0.2021], ["Si", 0.8333, 0.6667, 0.2021], ["Si", 0.8333, 0.1667, 0.2021], ["C", 0.1667, 0.6667, 0.2148], ["C", 0.3333, 0.0, 0.2148], ["C", 0.1667, 0.1667, 0.2148], ["C", 0.3333, 0.5, 0.2148], ["C", 0.5, 0.8333, 0.2148], ["C", 0.5, 0.3333, 0.2148], ["C", 0.6667, 0.6667, 0.2148], ["C", 0.8333, 0.0, 0.2148], ["C", 0.6667, 0.1667, 0.2148], ["C", 0.8333, 0.5, 0.2148], ["C", 0.0, 0.8333, 0.2148], ["C", 0.0, 0.3333, 0.2148], ["H", 0.1667, 0.6667, 0.2363], ["H", 0.3333, 0.0, 0.2363], ["H", 0.1667, 0.1667, 0.2363], ["H", 0.3333, 0.5, 0.2363], ["H", 0.5, 0.8333, 0.2363], ["H", 0.5, 0.3333, 0.2363], ["H", 0.6667, 0.6667, 0.2363], ["H", 0.8333, 0.0, 0.2363], ["H", 0.6667, 0.1667, 0.2363], ["H", 0.8333, 0.5, 0.2363], ["H", 0.0, 0.8333, 0.2363], ["H", 0.0, 0.3333, 0.2363], ["O", 0.009, 0.0024, 0.5822], ["O", 0.9739, 0.8218, 0.9214], ["O", 0.9999, 0.223, 0.8629], ["Nb", 0.3657, 0.8478, 0.607], ["O", 0.8587, 0.3542, 0.6272], ["O", 0.0052, 0.3735, 0.8172], ["Hf", 0.4953, 0.8603, 0.8378], ["O", 0.3161, 0.8722, 0.8486], ["O", 0.9449, 0.324, 0.742], ["Nb", 0.991, 0.1446, 0.9449], ["O", 0.4781, 0.0624, 0.6872], ["Nb", 0.3704, 0.1112, 0.6621], ["O", 0.735, 0.2802, 0.7797], ["O", 0.4718, 0.726, 0.8728], ["Nb", 0.8839, 0.4524, 0.8053], ["O", 0.5344, 0.9307, 0.7423], ["O", 0.4369, 0.7926, 0.6351], ["O", 0.8627, 0.1761, 0.9673], ["O", 0.2305, 0.1476, 0.638], ["Nb", 0.7293, 0.5421, 0.6917], ["O", 0.9855, 0.876, 0.6336], ["O", 0.6704, 0.827, 0.5818], ["O", 0.8697, 0.9059, 0.874], ["O", 0.6508, 0.1942, 0.7324], ["O", 0.1976, 0.944, 0.6778], ["O", 0.3878, 0.5137, 0.922], ["Nb", 0.791, 0.3967, 0.7448], ["O", 0.6684, 0.5994, 0.8706], ["Nb", 0.5031, 0.5957, 0.8561], ["O", 0.3278, 0.6887, 0.5831], ["O", 0.5414, 0.8367, 0.6887], ["O", 0.8421, 0.5575, 0.9127], ["O", 0.1516, 0.3371, 0.5819], ["O", 0.0774, 0.2998, 0.6339], ["O", 0.1202, 0.3684, 0.6921], ["O", 0.6804, 0.4731, 0.7276], ["Nb", 0.3428, 0.34, 0.939], ["O", 0.1606, 0.3202, 0.9667], ["Nb", 0.5409, 0.6954, 0.9388], ["Nb", 0.1378, 0.4269, 0.8467], ["O", 0.3708, 0.2628, 0.6791], ["O", 0.7533, 0.4272, 0.8278], ["O", 0.0118, 0.4923, 0.583], ["O", 0.4995, 0.9905, 0.5834], ["O", 0.1689, 0.8281, 0.9668], ["O", 0.4927, 0.0078, 0.9665], ["O", 0.0349, 0.653, 0.8172], ["O", 0.2884, 0.9394, 0.6286], ["O", 0.656, 0.3167, 0.967], ["O", 0.0779, 0.5248, 0.8698], ["Nb", 0.3243, 0.8333, 0.9397], ["O", 0.6578, 0.8214, 0.9678], ["O", 0.9993, 0.7401, 0.8689], ["O", 0.1602, 0.2172, 0.9223], ["Nb", 0.0156, 0.9121, 0.6696], ["O", 0.4786, 0.8158, 0.9236], ["Hf", 0.159, 0.0054, 0.6065], ["Nb", 0.5432, 0.182, 0.9378], ["O", 0.6714, 0.1924, 0.916], ["O", 0.6697, 0.3355, 0.5853], ["O", 0.3418, 0.1955, 0.967], ["O", 0.6746, 0.0105, 0.8577], ["O", 0.8347, 0.6877, 0.5821], ["O", 0.3499, 0.5155, 0.6572], ["O", 0.2586, 0.6187, 0.8327], ["Nb", 0.8434, 0.0607, 0.8771], ["O", 0.8913, 0.5437, 0.7693], ["O", 0.8638, 0.0812, 0.9156], ["O", 0.3467, 0.6894, 0.9668], ["O", 0.9932, 0.5237, 0.966], ["O", 0.5998, 0.6052, 0.6835], ["Nb", 0.5633, 0.0771, 0.7714], ["O", 0.8463, 0.6703, 0.9675], ["O", 0.4128, 0.0926, 0.7713], ["O", 0.3696, 0.0045, 0.9232], ["Nb", 0.6864, 0.3558, 0.6242], ["O", 0.4725, 0.3036, 0.9211], ["O", 0.8907, 0.7353, 0.6883], ["Nb", 0.5922, 0.0158, 0.7086], ["O", 0.7904, 0.122, 0.696], ["O", 0.4902, 0.5079, 0.9665], ["Nb", 0.1338, 0.7055, 0.8492], ["Nb", 0.9714, 0.658, 0.9403], ["O", 0.5528, 0.7088, 0.8257], ["O", 0.9949, 0.0074, 0.9674], ["O", 0.3143, 0.4192, 0.8529], ["Nb", 0.9959, 0.3291, 0.6036], ["O", 0.6815, 0.5273, 0.6238], ["O", 0.3175, 0.1538, 0.5828], ["O", 0.548, 0.9707, 0.803], ["O", 0.6603, 0.7561, 0.6361], ["Hf", 0.2041, 0.2945, 0.6632], ["Nb", 0.9411, 0.3106, 0.7059], ["Nb", 0.5101, 0.6954, 0.662], ["O", 0.6868, 0.7241, 0.9173], ["Nb", 0.8483, 0.7211, 0.892], ["O", 0.0328, 0.0879, 0.6781], ["Nb", 0.6793, 0.6774, 0.6027], ["O", 0.7031, 0.4113, 0.6659], ["O", 0.1559, 0.7014, 0.9222], ["O", 0.5193, 0.5328, 0.583], ["O", 0.8512, 0.1758, 0.583], ["O", 0.1834, 0.8455, 0.5832], ["O", 0.5233, 0.1866, 0.6353], ["O", 0.8846, 0.4532, 0.706]]}, "structure_after_r2scan": {"lattice_angstrom": [[9.228, 5.328, 0.0], [-9.228, 5.328, 0.0], [0.0, 0.0, 49.824]], "sites_fractional": [["Si", 0.0012, 0.4984, 0.5503], ["Si", 0.1681, 0.8324, 0.5496], ["Si", 0.0002, 0.0005, 0.5497], ["Si", 0.1651, 0.3324, 0.5496], ["Si", 0.331, 0.6671, 0.5498], ["Si", 0.3299, 0.1642, 0.5511], ["Si", 0.5022, 0.5041, 0.5503], ["Si", 0.6673, 0.8327, 0.5495], ["Si", 0.5002, 0.9986, 0.5499], ["Si", 0.6655, 0.3326, 0.5518], ["Si", 0.8352, 0.6695, 0.5493], ["Si", 0.8346, 0.1655, 0.5495], ["C", 0.1651, 0.6653, 0.5372], ["C", 0.3349, 0.0002, 0.5375], ["C", 0.1667, 0.1674, 0.5372], ["C", 0.3336, 0.5009, 0.5383], ["C", 0.5, 0.8326, 0.5376], ["C", 0.4991, 0.3335, 0.5392], ["C", 0.6677, 0.6671, 0.5366], ["C", 0.833, 0.9994, 0.5374], ["C", 0.6667, 0.1666, 0.5385], ["C", 0.8332, 0.4994, 0.5388], ["C", 0.0022, 0.8341, 0.5372], ["C", 0.9991, 0.3326, 0.5367], ["Si", 0.166, 0.6663, 0.4994], ["Si", 0.3336, 0.0001, 0.4996], ["Si", 0.1667, 0.1668, 0.4996], ["Si", 0.3334, 0.5001, 0.4998], ["Si", 0.4999, 0.8331, 0.4995], ["Si", 0.4997, 0.3333, 0.5002], ["Si", 0.6667, 0.6666, 0.4992], ["Si", 0.8334, 0.9999, 0.4994], ["Si", 0.6665, 0.1667, 0.4999], ["Si", 0.8331, 0.4996, 0.5], ["Si", 0.0006, 0.8335, 0.4994], ["Si", 0.9997, 0.3331, 0.4993], ["C", 0.1667, 0.5, 0.487], ["C", 0.3333, 0.8333, 0.487], ["C", 0.1667, 1.0, 0.487], ["C", 0.3333, 0.3333, 0.487], ["C", 0.5, 0.6667, 0.487], ["C", 0.5, 0.1667, 0.487], ["C", 0.6667, 0.5, 0.487], ["C", 0.8333, 0.8333, 0.487], ["C", 0.6667, 1.0, 0.487], ["C", 0.8333, 0.3333, 0.487], ["C", 0.0, 0.6667, 0.487], ["C", 0.0, 0.1667, 0.487], ["Si", 0.1667, 0.5, 0.449], ["Si", 0.3333, 0.8333, 0.449], ["Si", 0.1667, 1.0, 0.449], ["Si", 0.3333, 0.3333, 0.449], ["Si", 0.5, 0.6667, 0.449], ["Si", 0.5, 0.1667, 0.449], ["Si", 0.6667, 0.5, 0.449], ["Si", 0.8333, 0.8333, 0.449], ["Si", 0.6667, 1.0, 0.449], ["Si", 0.8333, 0.3333, 0.449], ["Si", 0.0, 0.6667, 0.449], ["Si", 0.0, 0.1667, 0.449], ["C", 0.1667, 0.6667, 0.4363], ["C", 0.3333, 0.0, 0.4363], ["C", 0.1667, 0.1667, 0.4363], ["C", 0.3333, 0.5, 0.4363], ["C", 0.5, 0.8333, 0.4363], ["C", 0.5, 0.3333, 0.4363], ["C", 0.6667, 0.6667, 0.4363], ["C", 0.8333, 0.0, 0.4363], ["C", 0.6667, 0.1667, 0.4363], ["C", 0.8333, 0.5, 0.4363], ["C", 0.0, 0.8333, 0.4363], ["C", 0.0, 0.3333, 0.4363], ["Si", 0.1667, 0.6667, 0.3984], ["Si", 0.3333, 0.0, 0.3984], ["Si", 0.1667, 0.1667, 0.3984], ["Si", 0.3333, 0.5, 0.3984], ["Si", 0.5, 0.8333, 0.3984], ["Si", 0.5, 0.3333, 0.3984], ["Si", 0.6667, 0.6667, 0.3984], ["Si", 0.8333, 0.0, 0.3984], ["Si", 0.6667, 0.1667, 0.3984], ["Si", 0.8333, 0.5, 0.3984], ["Si", 0.0, 0.8333, 0.3984], ["Si", 0.0, 0.3333, 0.3984], ["C", 1.0, 0.5, 0.3859], ["C", 0.1667, 0.8333, 0.3859], ["C", 0.0, 0.0, 0.3859], ["C", 0.1667, 0.3333, 0.3859], ["C", 0.3333, 0.6667, 0.3859], ["C", 0.3333, 0.1667, 0.3859], ["C", 0.5, 0.5, 0.3859], ["C", 0.6667, 0.8333, 0.3859], ["C", 0.5, 1.0, 0.3859], ["C", 0.6667, 0.3333, 0.3859], ["C", 0.8333, 0.6667, 0.3859], ["C", 0.8333, 0.1667, 0.3859], ["Si", 1.0, 0.5, 0.3479], ["Si", 0.1667, 0.8333, 0.3479], ["Si", 0.0, 0.0, 0.3479], ["Si", 0.1667, 0.3333, 0.3479], ["Si", 0.3333, 0.6667, 0.3479], ["Si", 0.3333, 0.1667, 0.3479], ["Si", 0.5, 0.5, 0.3479], ["Si", 0.6667, 0.8333, 0.3479], ["Si", 0.5, 1.0, 0.3479], ["Si", 0.6667, 0.3333, 0.3479], ["Si", 0.8333, 0.6667, 0.3479], ["Si", 0.8333, 0.1667, 0.3479], ["C", 0.1667, 0.6667, 0.3352], ["C", 0.3333, 0.0, 0.3352], ["C", 0.1667, 0.1667, 0.3352], ["C", 0.3333, 0.5, 0.3352], ["C", 0.5, 0.8333, 0.3352], ["C", 0.5, 0.3333, 0.3352], ["C", 0.6667, 0.6667, 0.3352], ["C", 0.8333, 0.0, 0.3352], ["C", 0.6667, 0.1667, 0.3352], ["C", 0.8333, 0.5, 0.3352], ["C", 0.0, 0.8333, 0.3352], ["C", 0.0, 0.3333, 0.3352], ["H", 0.1667, 0.6667, 0.3137], ["H", 0.3333, 0.0, 0.3137], ["H", 0.1667, 0.1667, 0.3137], ["H", 0.3333, 0.5, 0.3137], ["H", 0.5, 0.8333, 0.3137], ["H", 0.5, 0.3333, 0.3137], ["H", 0.6667, 0.6667, 0.3137], ["H", 0.8333, 0.0, 0.3137], ["H", 0.6667, 0.1667, 0.3137], ["H", 0.8333, 0.5, 0.3137], ["H", 0.0, 0.8333, 0.3137], ["H", 0.0, 0.3333, 0.3137], ["Si", 0.9986, 0.502, 0.9994], ["Si", 0.1673, 0.8327, 0.9998], ["Si", 0.9986, 0.9984, 0.001], ["Si", 0.1646, 0.3321, 0.0], ["Si", 0.3339, 0.6691, 0.9996], ["Si", 0.3333, 0.17, 0.9999], ["Si", 0.4992, 0.5002, 0.9999], ["Si", 0.6643, 0.8307, 0.0003], ["Si", 0.4996, 0.0007, 0.9997], ["Si", 0.6646, 0.331, 0.9996], ["Si", 0.8339, 0.6654, 0.0001], ["Si", 0.8355, 0.1678, 0.0002], ["C", 0.1665, 0.6666, 0.0125], ["C", 0.3329, 0.0016, 0.012], ["C", 0.1651, 0.166, 0.0128], ["C", 0.3319, 0.5001, 0.012], ["C", 0.5, 0.8346, 0.0127], ["C", 0.5002, 0.3347, 0.0126], ["C", 0.6668, 0.6654, 0.0124], ["C", 0.8318, 0.9988, 0.0125], ["C", 0.6675, 0.1657, 0.0121], ["C", 0.8312, 0.498, 0.0125], ["C", 0.0006, 0.8332, 0.0123], ["C", 0.0002, 0.3356, 0.0122], ["Si", 0.1666, 0.6664, 0.0503], ["Si", 0.333, 0.0002, 0.0502], ["Si", 0.1665, 0.1665, 0.0506], ["Si", 0.3327, 0.4999, 0.0502], ["Si", 0.4999, 0.8337, 0.0504], ["Si", 0.5002, 0.3338, 0.0504], ["Si", 0.6665, 0.6659, 0.0504], ["Si", 0.8326, 0.9996, 0.0505], ["Si", 0.6668, 0.1663, 0.0502], ["Si", 0.8326, 0.4993, 0.0503], ["Si", 0.0003, 0.8333, 0.0504], ["Si", 0.0002, 0.3342, 0.0503], ["C", 0.1667, 0.5, 0.0631], ["C", 0.3333, 0.8333, 0.0631], ["C", 0.1667, 1.0, 0.0631], ["C", 0.3333, 0.3333, 0.0631], ["C", 0.5, 0.6667, 0.0631], ["C", 0.5, 0.1667, 0.0631], ["C", 0.6667, 0.5, 0.0631], ["C", 0.8333, 0.8333, 0.0631], ["C", 0.6667, 1.0, 0.0631], ["C", 0.8333, 0.3333, 0.0631], ["C", 0.0, 0.6667, 0.0631], ["C", 0.0, 0.1667, 0.0631], ["Si", 0.1667, 0.5, 0.1011], ["Si", 0.3333, 0.8333, 0.1011], ["Si", 0.1667, 1.0, 0.1011], ["Si", 0.3333, 0.3333, 0.1011], ["Si", 0.5, 0.6667, 0.1011], ["Si", 0.5, 0.1667, 0.1011], ["Si", 0.6667, 0.5, 0.1011], ["Si", 0.8333, 0.8333, 0.1011], ["Si", 0.6667, 1.0, 0.1011], ["Si", 0.8333, 0.3333, 0.1011], ["Si", 0.0, 0.6667, 0.1011], ["Si", 0.0, 0.1667, 0.1011], ["C", 0.1667, 0.6667, 0.1137], ["C", 0.3333, 0.0, 0.1137], ["C", 0.1667, 0.1667, 0.1137], ["C", 0.3333, 0.5, 0.1137], ["C", 0.5, 0.8333, 0.1137], ["C", 0.5, 0.3333, 0.1137], ["C", 0.6667, 0.6667, 0.1137], ["C", 0.8333, 0.0, 0.1137], ["C", 0.6667, 0.1667, 0.1137], ["C", 0.8333, 0.5, 0.1137], ["C", 0.0, 0.8333, 0.1137], ["C", 0.0, 0.3333, 0.1137], ["Si", 0.1667, 0.6667, 0.1516], ["Si", 0.3333, 0.0, 0.1516], ["Si", 0.1667, 0.1667, 0.1516], ["Si", 0.3333, 0.5, 0.1516], ["Si", 0.5, 0.8333, 0.1516], ["Si", 0.5, 0.3333, 0.1516], ["Si", 0.6667, 0.6667, 0.1516], ["Si", 0.8333, 0.0, 0.1516], ["Si", 0.6667, 0.1667, 0.1516], ["Si", 0.8333, 0.5, 0.1516], ["Si", 0.0, 0.8333, 0.1516], ["Si", 0.0, 0.3333, 0.1516], ["C", 1.0, 0.5, 0.1641], ["C", 0.1667, 0.8333, 0.1641], ["C", 0.0, 0.0, 0.1641], ["C", 0.1667, 0.3333, 0.1641], ["C", 0.3333, 0.6667, 0.1641], ["C", 0.3333, 0.1667, 0.1641], ["C", 0.5, 0.5, 0.1641], ["C", 0.6667, 0.8333, 0.1641], ["C", 0.5, 1.0, 0.1641], ["C", 0.6667, 0.3333, 0.1641], ["C", 0.8333, 0.6667, 0.1641], ["C", 0.8333, 0.1667, 0.1641], ["Si", 1.0, 0.5, 0.2021], ["Si", 0.1667, 0.8333, 0.2021], ["Si", 0.0, 0.0, 0.2021], ["Si", 0.1667, 0.3333, 0.2021], ["Si", 0.3333, 0.6667, 0.2021], ["Si", 0.3333, 0.1667, 0.2021], ["Si", 0.5, 0.5, 0.2021], ["Si", 0.6667, 0.8333, 0.2021], ["Si", 0.5, 1.0, 0.2021], ["Si", 0.6667, 0.3333, 0.2021], ["Si", 0.8333, 0.6667, 0.2021], ["Si", 0.8333, 0.1667, 0.2021], ["C", 0.1667, 0.6667, 0.2148], ["C", 0.3333, 0.0, 0.2148], ["C", 0.1667, 0.1667, 0.2148], ["C", 0.3333, 0.5, 0.2148], ["C", 0.5, 0.8333, 0.2148], ["C", 0.5, 0.3333, 0.2148], ["C", 0.6667, 0.6667, 0.2148], ["C", 0.8333, 0.0, 0.2148], ["C", 0.6667, 0.1667, 0.2148], ["C", 0.8333, 0.5, 0.2148], ["C", 0.0, 0.8333, 0.2148], ["C", 0.0, 0.3333, 0.2148], ["H", 0.1667, 0.6667, 0.2363], ["H", 0.3333, 0.0, 0.2363], ["H", 0.1667, 0.1667, 0.2363], ["H", 0.3333, 0.5, 0.2363], ["H", 0.5, 0.8333, 0.2363], ["H", 0.5, 0.3333, 0.2363], ["H", 0.6667, 0.6667, 0.2363], ["H", 0.8333, 0.0, 0.2363], ["H", 0.6667, 0.1667, 0.2363], ["H", 0.8333, 0.5, 0.2363], ["H", 0.0, 0.8333, 0.2363], ["H", 0.0, 0.3333, 0.2363], ["O", 0.0039, 0.9972, 0.5821], ["O", 0.9744, 0.806, 0.9198], ["O", 0.9803, 0.1866, 0.8621], ["Nb", 0.36, 0.8382, 0.6061], ["O", 0.848, 0.3422, 0.6263], ["O", 0.0138, 0.326, 0.8141], ["Hf", 0.4716, 0.8085, 0.8397], ["O", 0.2906, 0.82, 0.8498], ["O", 0.9191, 0.2131, 0.7404], ["Nb", 0.9851, 0.1375, 0.945], ["O", 0.4544, 0.0253, 0.6863], ["Nb", 0.3569, 0.0815, 0.6622], ["O", 0.7307, 0.2256, 0.7769], ["O", 0.4535, 0.6765, 0.8743], ["Nb", 0.8884, 0.3955, 0.8019], ["O", 0.4946, 0.8767, 0.7446], ["O", 0.4296, 0.778, 0.634], ["O", 0.8585, 0.1707, 0.9672], ["O", 0.2, 0.114, 0.6394], ["Nb", 0.7084, 0.5261, 0.6909], ["O", 0.9654, 0.8502, 0.6314], ["O", 0.6696, 0.8222, 0.5825], ["O", 0.858, 0.8741, 0.8743], ["O", 0.6138, 0.1388, 0.7326], ["O", 0.1702, 0.9219, 0.6777], ["O", 0.3788, 0.5055, 0.9231], ["Nb", 0.7965, 0.3232, 0.7394], ["O", 0.6574, 0.5624, 0.872], ["Nb", 0.492, 0.5518, 0.8572], ["O", 0.3239, 0.6813, 0.5827], ["O", 0.4739, 0.7759, 0.6895], ["O", 0.8408, 0.5385, 0.9148], ["O", 0.1496, 0.3321, 0.5823], ["O", 0.0617, 0.2831, 0.6345], ["O", 0.13, 0.3232, 0.6952], ["O", 0.7174, 0.4416, 0.7235], ["Nb", 0.3361, 0.3309, 0.9397], ["O", 0.1573, 0.3139, 0.9668], ["Nb", 0.5381, 0.6847, 0.9391], ["Nb", 0.1322, 0.3846, 0.8458], ["O", 0.3623, 0.2395, 0.6781], ["O", 0.7568, 0.3604, 0.825], ["O", 0.0088, 0.4868, 0.5833], ["O", 0.4956, 0.9847, 0.5837], ["O", 0.1676, 0.8218, 0.9667], ["O", 0.491, 0.002, 0.9666], ["O", 0.0209, 0.5979, 0.8146], ["O", 0.279, 0.9249, 0.629], ["O", 0.6535, 0.3122, 0.9671], ["O", 0.0635, 0.4808, 0.8684], ["Nb", 0.3265, 0.8282, 0.94], ["O", 0.6552, 0.8141, 0.9677], ["O", 0.9774, 0.6946, 0.8671], ["O", 0.1551, 0.2078, 0.9225], ["Nb", 0.9933, 0.8927, 0.6672], ["O", 0.4798, 0.8088, 0.9236], ["Hf", 0.1489, 0.9905, 0.6059], ["Nb", 0.541, 0.1774, 0.9382], ["O", 0.6704, 0.1859, 0.9169], ["O", 0.6621, 0.325, 0.5848], ["O", 0.339, 0.1899, 0.9672], ["O", 0.65, 0.9613, 0.8597], ["O", 0.8327, 0.682, 0.5823], ["O", 0.339, 0.491, 0.6521], ["O", 0.2515, 0.5767, 0.8326], ["Nb", 0.827, 0.0253, 0.8775], ["O", 0.9137, 0.4697, 0.7626], ["O", 0.8566, 0.059, 0.9155], ["O", 0.3459, 0.685, 0.9669], ["O", 0.9936, 0.5154, 0.9666], ["O", 0.5647, 0.5729, 0.6855], ["Nb", 0.5431, 0.0291, 0.7736], ["O", 0.8496, 0.6665, 0.9675], ["O", 0.399, 0.0554, 0.7756], ["O", 0.3681, 0.9985, 0.9234], ["Nb", 0.6766, 0.3427, 0.6235], ["O", 0.4693, 0.2992, 0.9216], ["O", 0.8686, 0.718, 0.686], ["Nb", 0.5505, 0.9582, 0.7108], ["O", 0.739, 0.0169, 0.7007], ["O", 0.4889, 0.5025, 0.9666], ["Nb", 0.1084, 0.6553, 0.8484], ["Nb", 0.9752, 0.6478, 0.9417], ["O", 0.5412, 0.6659, 0.827], ["O", 0.9935, 0.0032, 0.9672], ["O", 0.3019, 0.373, 0.8533], ["Nb", 0.9914, 0.3209, 0.6034], ["O", 0.6731, 0.5152, 0.623], ["O", 0.3102, 0.1442, 0.5834], ["O", 0.5274, 0.9213, 0.8046], ["O", 0.6555, 0.7422, 0.6384], ["Hf", 0.2025, 0.2808, 0.6619], ["Nb", 0.9343, 0.1976, 0.7045], ["Nb", 0.4892, 0.671, 0.661], ["O", 0.6823, 0.7013, 0.9178], ["Nb", 0.8403, 0.6924, 0.8932], ["O", 0.9929, 0.0633, 0.6783], ["Nb", 0.6806, 0.6744, 0.6034], ["O", 0.7046, 0.4087, 0.665], ["O", 0.1575, 0.6906, 0.9229], ["O", 0.5199, 0.5318, 0.5833], ["O", 0.8467, 0.1689, 0.5829], ["O", 0.179, 0.8364, 0.583], ["O", 0.513, 0.1753, 0.6358], ["O", 0.8668, 0.3261, 0.7008]]}, "definitions": "The barrier for holes is the channel's valence edge less the insulator's, and that for electrons is the insulator's conduction edge less the channel's. By our own rule, the glass's valence edge passes over one filled level for every 20 anions, which in oxides usually puts it 0.2 to 0.7 eV under the highest, and with nitrogen can put it further. Its conduction edge passes over up to as many empty levels that are spread over fewer than ten atoms.", "run_times": ["r²SCAN and HSE06 on the channel's crystal (8 atoms): 8 s on 16 vCPUs (Intel Xeon).", "melt, quench and vibrations of the glass with PET-MAD, 6 runs (100 atoms): 1,700 to 2,120 s each on 4 vCPUs (AMD EPYC).", "r²SCAN relaxation of the glass in the DFT code, 6 runs (100 atoms): 446 to 1,122 s each on 16 vCPUs (AMD EPYC, Intel Xeon).", "levels of the glass in the DFT code, once with HSE06 and twice with dielectric-dependent PBE0, 6 runs (100 atoms): 338 to 763 s each on 16 vCPUs (AMD EPYC, Intel Xeon).", "melt and quench of the insulator on the channel with PET-MAD, 10 runs (273 atoms): 1,154 to 2,070 s each on 16 vCPUs (AMD EPYC).", "r²SCAN relaxation of the stack in the DFT code, 10 runs (369 atoms): 329 to 672 s each on 16 vCPUs (AMD EPYC, Intel Xeon)."]}